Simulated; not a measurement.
{"formula": "AgAlSiSe4", "space_group": "I-4", "property": "point defect", "of": {"defect": "Si vacancy"}, "method": {"name": "HSE06 supercell at one k-point, with the atoms held where r²SCAN+rVV10 left them after a search in PBEsol, and corrected for its size", "program": "VASP 6.6.1, with our DFT code for the band gap and the permittivities, and pydefect 0.10.1 for the correction", "known_error": "This sort of defect wasn't checked systematically, but donors' levels deeper than 0.1 eV were 0.3 eV from measured ones on average, and anion vacancies' 0.5 eV; it binds localised holes less deeply than our study in r²SCAN, by up to 2 eV in the widest gaps."}, "notes": ["Charges from +4 to −4 were calculated, in a supercell of 56 atoms whose images lie 11.5 Å apart. There, at one mean-value k-point, away from Γ, VASP relaxed 50 defect structures with PBEsol, and then, with r²SCAN+rVV10, the best at each charge that the defect held. A relaxation stops, often at its first step in the second functional, once it is predicted to gain under 4 meV more in the first or 8 meV in the second, and that gain is counted. One that runs out of steps may have up to 50 meV left. The size correction (after Kumagai and Oba) uses a static permittivity of 8.5 to 8.7 by axis.", "At a charge of −2 or above, the vacancy's holes can bond the anions around it in many ways. So further starting structures brought those anions together, or moved one towards the empty site. The most promising new structures, if any, were also relaxed in r²SCAN+rVV10, and count where it finds them clearly lower. A still lower one isn't ruled out.", "Each charge's spin was chosen at a k-point that splits degenerate levels, and in PBEsol unless another came close there, so a higher one may be the true one.", "The remaining notes are on the crystal's structure and ground state.", "r²SCAN+rVV10 puts Cu's and Ag's filled d levels too high, so such a compound's gap is typically 0.6 to 1.1 eV too narrow, and can close."], "caution": "Some of these results are doubtful; see the notes after them.", "structure": {"cell": {"a": 5.766, "c": 10.184}, "sites": [["Ag", "2a", 0, 0, 0], ["Al", "2c", 0, 0.5, 0.25], ["Si", "2b", 0, 0, 0.5], ["Se", "8g", 0.2166, 0.2304, 0.6354]], "relaxed_in": "r²SCAN+rVV10", "starting_structure": "a guess, made by putting other elements into a structure that a learned potential had relaxed, and scaling its cell"}, "values": {"host_band_gap_eV": 2.94, "stable_charges": [2, 1, 0, -1, -2, -3, -4], "further_charges_may_be_stable": true, "transition_levels": [{"charges": "+2/+1", "above_valence_band_eV": 0.76, "below_conduction_band_eV": 2.18}, {"charges": "+1/0", "above_valence_band_eV": 0.78, "below_conduction_band_eV": 2.15}, {"charges": "0/-1", "above_valence_band_eV": 1.48, "below_conduction_band_eV": 1.46}, {"charges": "-1/-2", "above_valence_band_eV": 1.95, "below_conduction_band_eV": 0.99}, {"charges": "-2/-3", "above_valence_band_eV": 2.15, "below_conduction_band_eV": 0.79}, {"charges": "-3/-4", "above_valence_band_eV": 2.62, "below_conduction_band_eV": 0.32}]}, "ground_state": {"method": "r²SCAN+rVV10", "program": "our DFT code", "energy_above_hull_meV_per_atom": 0, "magnetic_order": "none"}, "notes_on_the_results": {"notes": ["VASP then ran HSE06 on eight of the defect's structures and on the perfect cell, with the atoms held. Those are the states that were stable in r²SCAN or might become so, and the hybrid hasn't tested any other charge. The valence-band top is the perfect cell's highest level, moved by r²SCAN's step from its k-point to the true top, and the gap of 2.9 eV is HSE06's by our DFT code.", "As the Fermi level rises through the gap, the defect's charge goes from +2 to +1, then 0, then −1, then −2, then −3, then −4. (+2/+1) lies 0.76 eV above the valence-band top and 2.18 eV below the conduction-band bottom. (+1/0) lies 0.78 eV above the valence-band top and 2.15 eV below the conduction-band bottom. (0/−1) lies 1.48 eV above the valence-band top and 1.46 eV below the conduction-band bottom. (−1/−2) lies 1.95 eV above the valence-band top and 0.99 eV below the conduction-band bottom. (−2/−3) lies 2.15 eV above the valence-band top and 0.79 eV below the conduction-band bottom. (−3/−4) lies 2.62 eV above the valence-band top and 0.32 eV below the conduction-band bottom.", "Counting from the valence-band top, the study from r²SCAN+rVV10's energies, in the same gap, has (+2/+1) at 0.74 eV; (+1/0) at 0.76 eV; (0/−1) at 1.22 eV; (−1/−2) at 1.74 eV; (−2/−3) unsettled at 2.13 eV; (−3/−4) at 2.69 eV. That study's energy at a charge of −3 isn't plain r²SCAN's, whose self-interaction tends to spread a carrier. The trapped hole's energy is taken from its orbital, as calculated in the same structure without that carrier.", "At a charge of −4, its 4 nearest Se (at first 2.29 Å away) move about 0.05 Å inwards. At a charge of −3, with one unpaired electron and 74% of the atoms' spin on two Se, its 4 nearest Se (at first 2.29 Å away) move by up to 0.3 Å inwards. At a charge of −2, with two unpaired electrons and 82% of the atoms' spin on four Se, its 4 nearest Se (at first 2.29 Å away) move by up to 0.3 Å inwards. At a charge of −1, with one unpaired electron and 77% of the atoms' spin on two Se, its 4 nearest Se (at first 2.29 Å away) move by up to 0.5 Å inwards, and two Se have formed a bond of 2.52 Å. At a charge of 0, its 4 nearest Se (at first 2.29 Å away) move by 0.1 to 0.3 Å inwards, and 4 atoms have between them formed 2 Se–Se bonds of 2.47 Å.", "With self-interaction taken out, the study in r²SCAN traps a hole 2.69 eV from the valence-band top, at a charge of −3. Methods can differ by half an eV or more on such a carrier, even on one structure.", "The study in r²SCAN has these doubts, which the hybrid hasn't tested. With the Fermi level at the conduction-band bottom, Al on Si's site and a distant vacancy of Al together cost 3.0 eV less, so there this vacancy may turn into such a pair.", "The charges +1 and −2 are stable by 0.10 eV at most, which is within this method's error, so they may not all be stable. HSE06 often makes so wide a gap too narrow, by a few tenths of an eV or, in the widest, by over 2 eV, so levels may lie further from one edge or both than is given, and one just inside the true gap may be missed."]}, "run_times": {"this_property": ["Our DFT code, r²SCAN single point, 2 runs (7 atoms): 13 s (245 k-points) and 14 s (4×4×4 k-mesh) on 4 vCPUs (AMD EPYC).", "Our DFT code, r²SCAN single point with band energies, 2 runs (7 atoms, 4×4×4 k-mesh): 12 s (bands at 19 k-points) and 20 s (bands at 63 k-points) on 4 vCPUs (AMD EPYC).", "Our DFT code, HSE06 single point with band energies (7 atoms, 4×4×4 k-mesh, bands at 4 k-points): 25 s on 16 vCPUs (AMD EPYC).", "Our DFT code, r²SCAN single point with band energies (7 atoms, 5×5×5 k-mesh, bands at 4 k-points): 6 s on 4 vCPUs (AMD EPYC).", "Our DFT code, r²SCAN DFPT Γ-point phonons, permittivity and Born charges with their ground state (7 atoms, 5×5×5 k-mesh, further k-points of its own for the field's response): 29 s on 16 vCPUs (Intel Xeon).", "pydefect, finite-size charge corrections, 68 runs: 1 to 6 s each on 4 vCPUs, summing to 3.4 min.", "Its runs, timed or not, include those on the perfect crystal, and the semilocal search for the defect's structures."]}}